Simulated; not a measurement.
{"formula": "Pd3GeBi2", "space_group": "Cmc2_1", "property": "plasma frequency and Fermi velocity", "method": {"name": "r²SCAN", "program": "The DFT code and BoltzTraP2 26.3.1", "known_error": "In our tests on 28 metals, its plasma frequencies missed the measured ones by 13% in the median and were mostly too high, most of all in the magnets Fe and FeSn, at 1.7 and 2.6 times the measured."}, "notes": ["BoltzTraP2 interpolated the bands from 1028 irreducible k-points. The sums over the Fermi surface are at 300 K, without spin–orbit coupling. The plasma frequency is Drude's, unscreened. All electrons are taken to have one mean free path λ, which isn't calculated. Correlations that make electrons heavier are left out."], "structure": {"cell": {"a": 12.043, "b": 6.871, "c": 5.893}, "sites": [["Pd", "4a", 0, 0.0561, 0], ["Pd", "8b", 0.1216, 0.4524, 0.0223], ["Ge", "4a", 0, 0.3, 0.3197], ["Bi", "8b", 0.172, 0.1707, 0.6989]], "relaxed_in": "r²SCAN", "starting_structure": "a calculated one from the Alexandria database"}, "values": {"plasma_frequency_eV": 3.46, "rms_fermi_velocity_1e5_m_per_s": 5.51, "resistivity_times_mean_free_path_1e-16_ohm_m2": 25.0, "lowest_plasma_frequency_eV": 2.68, "highest_plasma_frequency_eV": 3.84, "resistivity_times_mean_free_path_along_best_axis_1e-16_ohm_m2": 21.5, "resistivity_times_mean_free_path_along_worst_axis_1e-16_ohm_m2": 37.0}, "ground_state": {"method": "r²SCAN", "program": "dft", "energy_above_hull_meV_per_atom": 40, "magnetic_order": "none"}, "notes_on_the_results": {"notes": ["The plasma frequency is 3.84 eV along a, 3.74 along c and 2.68 along b, with a root mean square of 3.46. On their own k-mesh, these sums have 0.31 states per eV and atom at the Fermi level.", "The resistivity times λ is 21.5 × 10⁻¹⁶ Ω m² along c, 21.5 along a and 37.0 along b, with a harmonic mean of 25.0.", "The remaining notes are on the crystal's structure and ground state.", "Spin–orbit coupling takes the ground state's density of states at the Fermi level from 0.31 to 0.38 per eV per atom."]}, "run_times": {"this_property": ["r²SCAN single point with band energies, 8 runs (12 atoms, 200 k-points): from 14 s (bands at 60 k-points) to 63 s (bands at 514 k-points) on 16 vCPUs, summing to 4.7 min.", "BoltzTraP2, band interpolation and Boltzmann transport, 4 runs (12 atoms): from 5 s (5 bands, 60 irreducible k-points) to 9 s (6 bands, 1,028 irreducible k-points) on 4 vCPUs (AMD EPYC), summing to 28 s.", "Together these used 77 vCPU-minutes."]}}